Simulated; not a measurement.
{"formula": "RbAg(SO4)2", "space_group": "P-1", "property": "spin–orbit splittings at the band edges", "method": {"name": "r²SCAN with spin–orbit coupling", "program": "dft", "known_error": "In our tests on 11 semiconductors with no atom heavier than tellurium, r²SCAN's split-off energies were typically 5% under the measured ones (in Carrier and Wei, arXiv:cond-mat/0403409), while its gaps are usually too narrow, and its spin splittings have had only one test against measurement (Sakano et al., arXiv:1205.3005)."}, "notes": ["The bands, and so the gap, were made self-consistent with spin–orbit coupling, with no atom moved.", "The crystal has an inversion, which with time reversal keeps every level twofold, so no band's spins are split.", "Coordinates of k are in the reciprocal axes of the conventional cell.", "The remaining notes are on the crystal's structure and ground state.", "In our tests on oxides and fluorides of Cu or Ag that is beyond divalent, the gap in r²SCAN was typically 45 to 65% narrower than HSE06's, which may itself be too wide."], "structure": {"cell": {"a": 4.268, "b": 5.014, "c": 8.952, "alpha": 76.27, "beta": 88.05, "gamma": 73.04}, "sites": [["Rb", "1a", 0, 0, 0], ["Ag", "1g", 0, 0.5, 0.5], ["S", "2i", 0.4484, 0.6223, 0.7326], ["O", "2i", 0.2181, 0.7372, 0.5907], ["O", "2i", 0.2466, 0.5944, 0.3077], ["O", "2i", 0.3173, 0.4587, 0.8615], ["O", "2i", 0.4811, 0.1272, 0.2412]], "relaxed_in": "r²SCAN", "starting_structure": "a calculated one from the Alexandria database"}, "values": {"r²SCAN_gap_without_the_coupling_eV": 1.18, "r²SCAN_gap_with_the_coupling_eV": 1.18, "valence_top_at": "zone-boundary point k = (0.5, 0.5, 0)", "conduction_bottom_at": "near k = (0.21, 0.15, 0.33)", "valence_spin_splitting_meV": 0, "valence_spin_splitting_coefficient_α_eV_Å": 0, "conduction_spin_splitting_meV": 0, "conduction_spin_splitting_coefficient_α_eV_Å": 0}, "ground_state": {"method": "r²SCAN", "program": "dft", "energy_above_hull_meV_per_atom": 17, "magnetic_order": "none"}, "notes_on_the_results": {"notes": ["Without the coupling, neither edge is a threefold level that lies clear of the other bands, so no split-off energy is given."]}, "run_times": {"this_property": ["r²SCAN+SOC single point with band energies (12 atoms, 60 k-points, with a search for the band edges over many further k-points): 13 s on 16 vCPUs (Intel Xeon)."]}}